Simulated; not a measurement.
{"subject": "A step of wet etching: the Mo–O bond of MoO₂(OH)–OMoO₂OH, attacked in water by H₃O⁺ (hydrolysis), with 3 further water molecules", "context": "The cluster is a free molecule that stands for one site of MoO₃, as on the metal in an oxidising bath, with no lattice to hold it. A metal starts with at most four neighbours here, fewer than it has in many solids, and so may react far more easily than its film. Its levels include its uptake of water, which is taken to be fast, so they aren't like for like with a nonmetal's. It can take up only the case's own few waters, which it shares with any second metal, so it may still have too few. The etchant is met in acid baths. Clusters and etchants are crossed systematically, so this needn't be a workable etch, and one step's rate isn't a film's etch rate.", "cluster_smiles": "[O]=[Mo](=[O])([OH])[O:2][Mo:1](=[O])(=[O])[OH]", "etchant_smiles": "[OH3+:3]", "numbered_atoms": "1 is the centre, 2 leaves it, and 3 or an atom like it attacks. Protons on N, O, S and halogens are free to move, so the names are of the starting forms.", "total_charge": 1, "method": {"search": "A learned potential (OrbMol-v2), with a correction for the solvent that we fitted to DFT, searched at random for the complexes, intermediates and saddles, with protons passing directly or by way of the other molecules. It kept only paths on which the named etchant breaks the named bond, though a water may bind the centre too, and which leave the cluster's other bonds whole. So an attack by another of the molecules, on another bond or on a capping group may be faster. It also left out structures with a further bridge to a metal, which can be much lower. Most of that search ran on a quicker network that we taught to copy the potential, which then refined the lowest. A second search tried more of the waters on each metal, and other ways of sharing them and their protons, at the minima and saddles of the likelier paths, and a third did so again at those that then seemed to decide the barrier. DFT converged those that seemed clearly lower, and ωB97M-V chose among them. B3LYP-D4 binds each of a metal's ligands about 10 kJ/mol more weakly than ωB97M-V. That, and its liking for H₃O⁺, were then allowed for in choosing those forms, the paths and the side wells. All structures are closed shells, so no path by way of radicals, or of the solid's own electrons and holes, was searched.", "structures_and_vibrations": "B3LYP-D4 in PySCF, in a C-PCM continuum of water with SMD's radii (but at least 2 Å for metals), then converged the lowest candidates, followed each saddle downhill to both its ends by relaxations in short steps, and gave the vibrations, by differences of its forces. Its basis is def2-SVP on H to F, and def2-TZVP on heavier atoms without the main groups' f functions, with diffuse functions on N, chalcogens and halogens. Every structure, vibration and energy here is from DFT or beyond. ", "energies": "Final energies are single points by PySCF, in the def2-TZVPD basis with density fitting, in SMD's continuum of water at 25 °C, with SMD18's radii for Br and I and at least 2 Å for each metal. Elements past Kr have def2's scalar-relativistic core potentials, and there is no other relativity, no spin–orbit coupling and no counterpoise correction. The second continuum is C-PCM, with 1.2 times the van der Waals radii (1.32 Å for H, and at least 2.4 Å for metals) and no surface tensions. The values in a vacuum are on the same structures. There most ions with two or more negative charges don't bind their last electrons, which only the basis holds in. CCSD(T) is a composite estimate of its basis limit in a vacuum, with ωB97M-V's solvation energy added: Hartree–Fock in quadruple zeta, MP2's correlation extrapolated from triple and quadruple zeta (both by PySCF), and Psi4's DLPNO-CCSD(T) less its local MP2 in triple zeta, with its normal cut-offs, but for a tight one on pairs and looser ones on triples. The bases are jun-cc-pV(n+d)Z for H, B to F and Al to Cl, cc-pwCVnZ for the d block, and aug-cc-pwCVnZ less its highest diffuse shell for the heavier p block, with core potentials from Cu on. The d block's outer cores and the heavier p block's d shells are correlated, and other cores are frozen. On 14 small reactions of ours, the local approximation was 0.014 eV (0.6% of their mean size) from canonical CCSD(T) on average, and at most 0.04 eV (3%), and bound every complex a little too weakly.", "charges_and_bond_orders": "Charges, Wiberg's bond orders (both in intrinsic atomic orbitals) and frontier levels are ωB97M-V's in SMD. Atoms are numbered by their lines in that point's own structure, and angles are in degrees.", "free_energies": "A free energy adds to each method's energy the zero-point and thermal terms of a rigid rotor and harmonic oscillator, with Grimme's free-rotor entropy for soft modes, at 1 mol/L. Each state is the lowest arrangement that was found for it, with no symmetry number or entropy of conformers, so values are for one bond. Changes of conformer and of hydrogen bonds, the moves of protons away from an intermediate's centre or within the reactants' and products' complexes, and a metal's uptake of water are all taken to be fast.", "barriers_and_rates": "The barrier is the largest rise in free energy along the path, from the separate reactants, their complex, or any intermediate that is reached before that rise's top. B3LYP-D4, with estimated thermal terms, judges which minima off the path are so reached. But where such a minimum seemed deep enough to raise the barrier, and its way in lay within about 30 kJ/mol of that top, ωB97M-V at 25 °C settles it for all methods. Every method's barrier is along the path that is lowest by ωB97M-V, which needn't be its own lowest. Rates are Eyring's, with no tunnelling or recrossing. The continuum is that of pure water at 25 °C at every temperature, which is a rough stand-in for a hot or concentrated bath, and its own entropy is counted in the energy. Bringing molecules together costs a gas's entropy here, so a barrier from the separate reactants probably grows too fast with temperature, by roughly 15 kJ/mol in 100 K, and these rates give no reliable activation energy."}, "known_errors": "These calculations missed their check against measurements, in every method. On 31 measured rates of molecules in water, ωB97M-V's barriers are 13 kJ/mol (17%) off on average, which is over a hundredfold in rate. It orders 49 of 53 clearly different pairs of molecules' rates rightly, but its differences are about as far off as the measured ones are large. Against 19 etch rates of Si, Ge and their compounds, each taken as one site's barrier, it's 27 kJ/mol (30%) off, and orders only 16 of 21 clear pairs rightly, so it doesn't predict selectivities. Its 22 activation energies are 30 kJ/mol (51%) too low on average. No molecule tested an oxidation, fluoride's attack on Si, or any bond of Si or Ge but Si–O, and nothing tested HfO₂, ZrO₂, a low-k film or any III–V compound but AlN. For metals, ωB97M-V's barriers are 15 kJ/mol (29%) too low on average for eight exchanges on dissolved Al and Ga. Against nine etch rates of metals' oxides they are 44 (54%) too low, and order only 8 of 14 clear pairs rightly. Water's own path also runs in such a bath, so a barrier above water's doesn't mean that this etchant slows the step. In our own tests, three new searches in place of the one, with an earlier and less thorough way of following them up, moved 102 barriers by 4 kJ/mol (6%) on average, 13 of them by over 10, and by at most 26. Converging and vibrating the structures again in a triple-zeta basis on every atom moved 21 smaller cases' barriers by 1.2 kJ/mol (1.4%) on average, and by at most 4. The forces leave out the grid's response. Adding it, on a finer grid, moved 34 structures' free energies by 0.3 kJ/mol on average (0.4% of a typical barrier), and by at most 3.", "separate_reactants": {"about": "The zero of every level is the cluster alone at 1 mol/L, and the etchant together with its waters at 1 mol/L, each in the continuum. Its metal has taken up no more water there, so the other levels include any that it then binds.", "cluster": {"centre": "Mo6", "centre's_charge": 1.97, "centre's_neighbours": [{"atoms": "Mo6–O5", "group": "O(Mo), which leaves", "length_ang": 1.88, "bond_order": 0.76, "charge": -0.8, "hydrogen_bonds_accepted": 0}, {"atoms": "Mo6–O7", "group": "O", "length_ang": 1.697, "bond_order": 1.72, "charge": -0.62, "hydrogen_bonds_accepted": 0, "angle_from_the_leaving_atom": 110}, {"atoms": "Mo6–O8", "group": "O", "length_ang": 1.695, "bond_order": 1.73, "charge": -0.61, "hydrogen_bonds_accepted": 0, "angle_from_the_leaving_atom": 108}, {"atoms": "Mo6–O9", "group": "OH", "length_ang": 1.867, "bond_order": 0.87, "charge": -0.77, "hydrogen_bonds_accepted": 0, "angle_from_the_leaving_atom": 111}], "highest_filled_eV": -11.493, "lowest_empty_eV": -0.696, "imaginary_modes_counted_as_real_per_cm": ["28i"]}, "etchant_with_its_waters": {"molecules": "H₃O⁺ + 3 H₂O", "highest_filled_eV": -12.24, "imaginary_modes_counted_as_real_per_cm": ["30i"]}}, "mechanism": "hydrolysis, in which the metal's uptake of water isn't counted as a step of its own", "lowest_path_found": [{"point": "the reactants' complex", "molecules": "Mo₂H₇O₉⁺ + 2 H₂O", "free_energy_at_25_C_kJ_per_mol": {"ωB97M-V": 16.8, "PBE0-D3(BJ)": 27.4, "r²SCAN-D4": 18.6, "LC-ωPBE-D3(BJ)": 20.7, "ωB97M-V in C-PCM": 8.3}, "energy_without_thermal_terms_by_ωB97M-V_kJ_per_mol": -67.5, "centre": "Mo6", "centre's_charge": 1.96, "centre's_neighbours": [{"atoms": "Mo6–O5", "group": "O(Mo), which leaves", "length_ang": 1.867, "bond_order": 0.8, "charge": -0.77, "hydrogen_bonds_accepted": 0}, {"atoms": "Mo6–O7", "group": "O", "length_ang": 1.711, "bond_order": 1.61, "charge": -0.66, "hydrogen_bonds_accepted": 1, "angle_from_the_leaving_atom": 109}, {"atoms": "Mo6–O8", "group": "OH", "length_ang": 1.847, "bond_order": 0.94, "charge": -0.76, "hydrogen_bonds_accepted": 0, "angle_from_the_leaving_atom": 110}, {"atoms": "Mo6–O9", "group": "O", "length_ang": 1.7, "bond_order": 1.72, "charge": -0.62, "hydrogen_bonds_accepted": 0, "angle_from_the_leaving_atom": 110}]}, {"point": "saddle 1", "what": "Between the two ends of its descents, Mo6–O5 breaks.", "unstable_mode_per_cm": "33i", "that_mode_mostly_changes": ["O5–Mo6"], "free_energy_at_25_C_kJ_per_mol": {"ωB97M-V": 48.1, "PBE0-D3(BJ)": 66.7, "r²SCAN-D4": 54.8, "LC-ωPBE-D3(BJ)": 54.7, "ωB97M-V in C-PCM": 34.8}, "energy_without_thermal_terms_by_ωB97M-V_kJ_per_mol": -31.4, "centre": "Mo6", "centre's_charge": 1.98, "centre's_neighbours": [{"atoms": "Mo6–O5", "group": "O(Mo), which leaves", "length_ang": 3.151, "bond_order": 0.03, "charge": -0.56, "hydrogen_bonds_accepted": 0}, {"atoms": "Mo6–O7", "group": "O", "length_ang": 1.687, "bond_order": 1.8, "charge": -0.57, "hydrogen_bonds_accepted": 0, "angle_from_the_leaving_atom": 178}, {"atoms": "Mo6–O8", "group": "OH", "length_ang": 1.868, "bond_order": 0.87, "charge": -0.77, "hydrogen_bonds_accepted": 0, "angle_from_the_leaving_atom": 70}, {"atoms": "Mo6–O9", "group": "O", "length_ang": 1.708, "bond_order": 1.63, "charge": -0.64, "hydrogen_bonds_accepted": 1, "angle_from_the_leaving_atom": 74}, {"atoms": "Mo6–O13", "group": "OH", "length_ang": 1.893, "bond_order": 0.77, "charge": -0.76, "hydrogen_bonds_accepted": 1, "angle_from_the_leaving_atom": 71}]}, {"point": "the products' complex", "molecules": "MoH₇O₆⁺ + MoH₄O₅", "free_energy_at_25_C_kJ_per_mol": {"ωB97M-V": 42.2, "PBE0-D3(BJ)": 63.2, "r²SCAN-D4": 47.2, "LC-ωPBE-D3(BJ)": 49.2, "ωB97M-V in C-PCM": 23.3}, "energy_without_thermal_terms_by_ωB97M-V_kJ_per_mol": -37.9, "centre": "Mo6", "centre's_charge": 1.92, "centre's_neighbours": [{"atoms": "Mo6–O5", "group": "O(Mo), which leaves", "length_ang": 6.222, "bond_order": 0, "charge": -0.56, "hydrogen_bonds_accepted": 0}, {"atoms": "Mo6–O7", "group": "OH₂", "length_ang": 2.155, "bond_order": 0.32, "charge": -0.71, "hydrogen_bonds_accepted": 0}, {"atoms": "Mo6–O8", "group": "O", "length_ang": 1.692, "bond_order": 1.82, "charge": -0.54, "hydrogen_bonds_accepted": 0}, {"atoms": "Mo6–O9", "group": "O", "length_ang": 1.702, "bond_order": 1.72, "charge": -0.57, "hydrogen_bonds_accepted": 1}, {"atoms": "Mo6–O10", "group": "OH", "length_ang": 1.882, "bond_order": 0.87, "charge": -0.75, "hydrogen_bonds_accepted": 0}, {"atoms": "Mo6–O11", "group": "OH₂", "length_ang": 2.31, "bond_order": 0.2, "charge": -0.73, "hydrogen_bonds_accepted": 0}, {"atoms": "Mo6–O13", "group": "OH₂", "length_ang": 2.239, "bond_order": 0.24, "charge": -0.73, "hydrogen_bonds_accepted": 0}]}], "barrier": {"at_25_C_kJ_per_mol": {"ωB97M-V": 48.1, "PBE0-D3(BJ)": 66.7, "r²SCAN-D4": 54.8, "LC-ωPBE-D3(BJ)": 54.7, "ωB97M-V in C-PCM": 34.8}, "range_over_the_methods_kJ_per_mol": 31.9, "that_range_as_percent_of_ωB97M-V's_barrier": 66, "by_ωB97M-V_it_runs": "from the separate reactants to saddle 1", "its_parts_by_ωB97M-V_kJ_per_mol": {"energy_in_a_vacuum": -53.3, "the_continuum": 21.9, "zero_point_energy": 14.9, "thermal_enthalpy": -5.1, "minus_T_times_entropy": 69.8}, "the_same_rise_by_the_structures'_B3LYP-D4_kJ_per_mol": 66.5}, "rates": [{"celsius": 25, "barrier_by_ωB97M-V_kJ_per_mol": 48.1, "log10_of_the_rate_per_second_with_1_mol_per_L_of_etchant": {"ωB97M-V": 4.4, "PBE0-D3(BJ)": 1.1, "r²SCAN-D4": 3.2, "LC-ωPBE-D3(BJ)": 3.2, "ωB97M-V in C-PCM": 6.7}}, {"celsius": 80, "barrier_by_ωB97M-V_kJ_per_mol": 60.1, "log10_of_the_rate_per_second_with_1_mol_per_L_of_etchant": {"ωB97M-V": 4.0, "PBE0-D3(BJ)": 1.2, "r²SCAN-D4": 3.0, "LC-ωPBE-D3(BJ)": 3.0, "ωB97M-V in C-PCM": 5.9}}, {"celsius": 160, "barrier_by_ωB97M-V_kJ_per_mol": 77.2, "log10_of_the_rate_per_second_with_1_mol_per_L_of_etchant": {"ωB97M-V": 3.6, "PBE0-D3(BJ)": 1.4, "r²SCAN-D4": 2.8, "LC-ωPBE-D3(BJ)": 2.9, "ωB97M-V in C-PCM": 5.3}}], "net_reaction": {"about": "That bond's reaction with the neutral reagent, between separate molecules in the continuum with no explicit water, each at 1 mol/L but for water, which is pure. Against eight measured equilibria, ωB97M-V's net reactions are 28 kJ/mol (109%) too favourable for the four in which HF replaces a borate's OH, and 6 (47%) off on average for the rest.", "smiles": "O + [O]=[Mo](=[O])([OH])[O][Mo](=[O])(=[O])[OH] >> [O]=[Mo](=[O])([OH])[OH] + [O]=[Mo](=[O])([OH])[OH]", "free_energy_at_25_C_kJ_per_mol": {"ωB97M-V": 1.7, "PBE0-D3(BJ)": 5.8, "r²SCAN-D4": 2.4, "LC-ωPBE-D3(BJ)": 6.6, "CCSD(T)": 15.6, "ωB97M-V in C-PCM": -2.0}, "energy_without_thermal_terms_by_ωB97M-V_kJ_per_mol": 19.5}, "starts_in_the_search": 10499, "series": ["MO₂(OH)–OMO₂OH, in which what changes is the element M", "MoO₂(OH)–OMoO₂OH with each etchant"], "structures_ang": {"the separate cluster": ["O 0.013 0.832 -2.370", "Mo 0.244 -0.690 -1.662", "O 1.974 -1.318 -1.981", "O -0.847 -1.778 -2.377", "O -0.124 -0.597 0.179", "Mo -0.273 0.577 1.640", "O 0.750 1.913 1.423", "O 0.221 -0.248 3.037", "O -2.016 1.222 1.820", "H 2.702 -0.685 -2.125", "H -2.645 0.774 2.417"], "the reactants' complex": ["O -2.123 1.255 -0.873", "Mo -1.456 0.883 0.636", "O -2.651 1.324 1.754", "O -0.600 2.871 0.913", "O -1.511 -1.013 0.639", "Mo -0.839 -2.495 -0.277", "O 0.773 -2.782 0.218", "O -0.926 -2.200 -2.099", "O -1.767 -3.873 0.079", "O 2.109 -0.597 1.306", "O 0.546 0.828 -0.350", "O -0.055 0.545 2.410", "O 0.588 -0.183 -2.875", "H 0.075 3.112 0.253", "H 3.051 -0.604 1.533", "H -0.320 -1.493 -2.486", "H 1.873 -1.498 1.003", "H 1.277 0.375 0.139", "H 0.562 0.495 -1.284", "H 0.189 0.384 -3.556", "H 0.815 0.118 2.201", "H 0.141 1.328 2.950", "H -1.230 3.611 0.966", "H 1.479 -0.393 -3.202"], "saddle 1": ["O -1.640 1.550 1.830", "Mo -1.569 0.533 0.242", "O -3.160 0.732 -0.313", "O 0.658 0.672 0.438", "O -1.459 -1.077 0.771", "Mo 0.972 -3.058 0.457", "O 2.237 -4.157 0.265", "O -0.421 -3.902 1.373", "O 1.546 -1.750 1.392", "O -1.068 2.500 -0.767", "O 1.398 3.242 0.054", "O -0.894 -0.186 -1.704", "O 0.458 -2.435 -1.254", "H 1.143 1.527 0.484", "H -0.477 -4.876 1.378", "H 1.132 -0.044 0.909", "H -0.176 2.896 -0.589", "H -1.245 2.593 -1.717", "H 2.110 3.452 -0.571", "H 1.452 3.919 0.748", "H -0.399 0.435 -2.265", "H -0.338 -1.010 -1.616", "H 0.686 -2.959 -2.044", "H -0.948 1.404 2.499"], "the products' complex": ["O 1.119 1.657 1.073", "Mo 1.100 2.581 -0.608", "O 0.775 1.482 -1.879", "O 0.324 4.288 -0.839", "O 2.732 3.002 -0.755", "Mo -1.142 -1.800 0.042", "O -0.040 -0.668 1.507", "O -2.135 -2.386 1.281", "O -1.940 -0.435 -0.588", "O -1.384 -3.133 -1.264", "O 0.587 -3.185 0.697", "O -1.276 2.228 -0.125", "O 0.665 -1.161 -1.115", "H -0.643 4.309 -0.957", "H 1.959 1.658 1.565", "H 0.726 -0.224 -1.415", "H 0.408 -4.134 0.584", "H -1.096 -2.943 -2.176", "H 0.892 -3.074 1.613", "H -0.473 -0.572 2.372", "H -1.558 1.301 -0.283", "H 0.383 0.216 1.282", "H 1.544 -1.429 -0.804", "H -1.526 2.423 0.792"]}, "run_times": ["search by a learned potential (OrbMol-v2) plus a model of solvation (24 atoms): 618 s on 32 vCPUs (AMD EPYC).", "convergence of saddles, with the descents to their ends, by B3LYP-D4 in C-PCM water, in PySCF, 5 runs (24 atoms): 486 to 1,271 s each on 8 vCPUs (AMD EPYC, Intel Xeon).", "relaxation of the lowest candidates by B3LYP-D4 in C-PCM water, in PySCF, 7 runs (11 to 24 atoms): 88 to 618 s each on 8 vCPUs (AMD EPYC, Intel Xeon).", "search by a learned potential (OrbMol-v2) plus a model of solvation, 5 runs (11 to 24 atoms): 103 to 700 s each on 16 vCPUs (AMD EPYC, Intel Xeon).", "vibrations by B3LYP-D4 in C-PCM water, in PySCF, 9 runs (11 to 24 atoms): 165 to 2,497 s each on 16 vCPUs (AMD EPYC, Intel Xeon).", "def2-TZVPD single points in PySCF, in four functionals in SMD water, and in ωB97M-V also in C-PCM and a vacuum, 9 runs (24 atoms): 692 to 1,096 s each on 8 vCPUs (AMD EPYC, Intel Xeon).", "relaxation of the lowest candidates by B3LYP-D4 in C-PCM water, in PySCF, 3 runs (3 to 13 atoms): 17 to 107 s each on 4 vCPUs (AMD EPYC).", "vibrations by B3LYP-D4 in C-PCM water, in PySCF, 3 runs (3 to 13 atoms): 7 to 149 s each on 4 vCPUs (AMD EPYC, Intel Xeon).", "search by a learned potential (OrbMol-v2) plus a model of solvation, 2 runs (3 to 7 atoms): 10 to 157 s each on 4 vCPUs (AMD EPYC).", "def2-TZVPD single points in PySCF, in four functionals in SMD water, and in ωB97M-V also in C-PCM and a vacuum, 4 runs (3 to 13 atoms): 18 to 608 s each on 4 vCPUs (AMD EPYC, Intel Xeon)."]}